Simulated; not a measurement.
{"formula": "Ni5GaSe8", "space_group": "F-43m", "property": "magnetic ordering temperature, exchange couplings and magnons", "method": {"name": "r²SCAN linear response, with a classical Monte Carlo", "program": "The DFT code and UppASD 6.0.2"}, "notes": ["The spins are turned slightly, with all the electrons free to relax, and the energy is mapped on E = −Σ J e·e over pairs of unit vectors, so a positive J favours parallel spins.", "The Curie–Weiss temperature is much rougher than an ordering temperature, and can have the wrong sign where couplings compete.", "A coupling's neighbours are the number of such pairs that an atom of its first site has, on average.", "An element's sites are numbered as they come in the structure.", "The remaining notes are on the crystal's structure and ground state.", "Without a U, r²SCAN can turn an insulating sulfide or selenide with moments into a metal, as r²SCAN did GaV₄S₈ in our tests, though most such metals had no gap in HSE06 either.", "r²SCAN can give a metal moments that are too large, or that the real one lacks, and can choose the wrong order."], "caution": "Some of these results are doubtful; see the notes after them.", "values": {"curie_temperature_K": 376, "mean_field_temperature_K": 514, "curie_weiss_temperature_K": -137, "model_keeps_the_order": true, "magnon_bandwidth_meV": 350, "spin_wave_stiffness_meV_Å2": 1080, "exchange_stiffness_pJ_per_m": 4.9, "mean_spins_with_what_they_induce_μB": {"Ni1": 0.98, "Ni2": 0.99}, "chief_couplings": [{"pair": "Ni2–Ni2", "distance_Å": 3.53, "neighbours": 3, "spins": "parallel", "J_meV": 3.0}, {"pair": "Ni2–Ni2", "distance_Å": 3.67, "neighbours": 3, "spins": "parallel", "J_meV": 8.7}, {"pair": "Ni2–Ni2", "distance_Å": 6.23, "neighbours": 12, "spins": "parallel", "J_meV": -1.1}, {"pair": "Ni2–Ni2", "distance_Å": 7.2, "neighbours": 6, "spins": "parallel", "J_meV": 3.6}, {"pair": "Ni2–Ni2", "distance_Å": 7.2, "neighbours": 6, "spins": "parallel", "J_meV": 2.3}, {"pair": "Ni1–Ni2", "distance_Å": 4.21, "neighbours": 12, "spins": "opposed", "J_meV": -20.8}, {"pair": "Ni1–Ni2", "distance_Å": 6.64, "neighbours": 12, "spins": "opposed", "J_meV": 1.7}, {"pair": "Ni1–Ni1", "distance_Å": 7.2, "neighbours": 12, "spins": "parallel", "J_meV": -1.9}]}, "structure": {"cell": {"a": 10.176}, "sites": [["Ni", "4a", 0, 0, 0], ["Ni", "16e", 0.6275, 0.6275, 0.6275], ["Ga", "4c", 0.25, 0.25, 0.25], ["Se", "16e", 0.3867, 0.3867, 0.3867], ["Se", "16e", 0.8668, 0.8668, 0.8668]], "relaxed_in": "r²SCAN", "starting_structure": "a calculated one from the Alexandria database"}, "ground_state": {"method": "r²SCAN", "program": "dft", "energy_above_hull_meV_per_atom": 36, "magnetic_order": "ferrimagnetic"}, "notes_on_the_results": {"notes": ["In this calculation it is a metal.", "All of one atom's couplings add up to: Ni1 +185, Ni2 +116 meV. In such a sum each counts as positive where it favours this order. The model fades them out between 12 and 24 Å, and each sum is of the faded ones, though the chief couplings are given whole. In the model, parallel spins lie 83 meV per spin above this order, with the structure held.", "In the model this order is stable against every small turn, so no spiral, canting or other order lies lower.", "Moments this small change their size as they turn, which the model leaves out, so the temperatures may be wrong by a factor of two or more. In a ferrimagnet the Curie–Weiss temperature describes only the susceptibility far above the transition, and says little about the transition itself.", "The magnons are from linear spin-wave theory without anisotropy. The higher magnons would be broadened by the electrons' spin flips. The model holds these small moments at a fixed size, so its magnons may be far off.", "The response is on a k-mesh of 343 points, with a smearing of 0.1 eV.", "A metal's distant couplings converge slowly. In our test on 142 metals of up to 16 atoms, by the force theorem, a k-mesh 1.5 times as fine, with the couplings faded out by 36 Å, changed the mean-field temperature by a median 1%. It changed those stiffnesses and magnon speeds that we would give as values by a median 3%, and one in ten by over 14%, and it reversed the order's stability against small turns in 9 of the metals."]}, "run_times": {"this_property": ["r²SCAN single point (14 atoms, 4×4×4 k-mesh, spin-polarised, light settings): 19 s on 4 vCPUs (Intel Xeon).", "r²SCAN single point with exchange couplings (14 atoms, 7×7×7 k-mesh, spin-polarised): 11 min on 16 vCPUs (Intel Xeon).", "UppASD, classical Heisenberg Monte Carlo temperature scan with the model's ground state and spin waves (5 spins and 2,728 couplings per cell, supercells of some thousands of spins): 6.3 min on 2 vCPUs (AMD EPYC).", "Together these used 3.1 vCPU-hours."]}}